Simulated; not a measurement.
{"formula": "WFeNiIr", "space_group": "I-4m2", "property": "Bader charges", "method": {"name": "r²SCAN, with Bader's analysis of the density", "program": "our DFT code", "known_error": "In our tests on over 100 crystals, our DFT code's and VASP's mean charges of an element differed by 0.01 e in the median, and by about 0.3 e at most, in perchlorates, where our DFT code's match a calculation with all the electrons."}, "notes": ["A Bader charge is not an oxidation state: in a salt it's usually smaller, and in an alloy it also counts how the atoms share the space.", "Our own script averages the atoms' charges, and gives any maximum of the density on a bond between two like atoms of a non-metal or metalloid to those atoms.", "Electrons between the atoms, as in an electride, count as an atom's unless the density has a maximum there.", "The values leave out spin–orbit coupling.", "The remaining notes are on the crystal's structure and ground state.", "r²SCAN puts the magnetic metals Cr, Fe and Co too low in energy beside many of their compounds, so one that has been made can seem unstable, most of all where that element is among its competing phases.", "r²SCAN can give a metal moments that are too large, or that the real one lacks, and can choose the wrong order."], "structure": {"cell": {"a": 3.723, "c": 7.53}, "sites": [["W", "2a", 0, 0, 0], ["Fe", "2b", 0, 0, 0.5], ["Ni", "2c", 0, 0.5, 0.25], ["Ir", "2d", 0, 0.5, 0.75]], "relaxed_in": "r²SCAN", "starting_structure": "a calculated one from the Alexandria database"}, "values": {"mean_charges_e": {"W": 0.87, "Fe": 0.39, "Ni": -0.17, "Ir": -1.09}, "mean_basin_volumes_Å3": {"W": 13.5, "Fe": 10.2, "Ni": 11.0, "Ir": 17.5}}, "ground_state": {"method": "r²SCAN", "program": "our DFT code", "energy_above_hull_meV_per_atom": 64, "magnetic_order": "ferromagnetic"}, "run_times": {"this_property": ["Our DFT code, r²SCAN single point with Bader charges (4 atoms, 3,888 k-points, spin-polarised): 2.1 min on 4 vCPUs (AMD EPYC)."]}}